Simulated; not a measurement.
{"material": "amorphous AlSmO₃ on 4H-SiC", "family": "amorphous insulators on GaN and silicon carbide", "design": {"channel": "4H-SiC", "host": "Al", "guest": "Sm", "share": 0.5, "nitrogen": 0}, "what": "one cell of amorphous AlSmO₃", "formula": "Al21Sm21O63", "method": "Quenched from the melt with the learned potential PET-MAD, which also gave the vibrations, and relaxed with its cell in r²SCAN (our DFT code). The gap with vibrations is from one snapshot, so its difference from the gap at rest is noisy. A gap is at Γ. It passes over one filled level for every 20 anions, and up to as many empty ones that are spread over fewer than ten atoms. The optical permittivity is from r²SCAN in VASP.", "check_against_measurements": {"summary": "Barriers for holes were compared with 18 photoemission values from three groups, mostly of simple oxides on GaN. A change of insulator within one group's values was 0.63 eV off, against 1.03 eV for predicting no change, but among the metal oxides alone it was hardly better than predicting no change. Barriers for electrons failed the same check (1.6 eV off, no better than no change), and oxynitrides, the interface's own dipole and the other properties are unchecked.", "properties": {"barrier for holes": {"bar": "missed, with an error in a change of 0.63 eV, where 0.5 was allowed and predicting no change gives 1.03", "least_change_taken_as_resolved": "0.65 eV"}}, "failed": {"barrier for electrons": "an error in a change of 1.63 eV, against a bar of 0.50 and 1.60 for predicting no change"}}, "known_limit": "Against 12 measured cases on GaN and SiC, ten of this method's conduction edges were within about 0.8 eV, as often high as low. MgO's was about 3 eV too low, and that of an oxide of Al and Ti 1.5 eV too high. So a change in the barrier for electrons between insulators was no better than predicting none. Where our DFT code holds a lanthanide's 4f shell in the core, it uses pslibrary's PAW files with an added f projector. That projector was set by agreement with VASP, so a repeat in VASP isn't wholly independent.", "caveats": ["The learned potential treated Sm as Y. DFT has Sm with its 4f shell in the core, so the edges leave out any 4f levels.", "By our own rule, a cell is partly crystallised if its cations' strongest Bragg peak is over half a perfect crystal's. Glassy ones have 0.15 to 0.4 of it, and some lie between.", "The hybrid's gaps of these glasses can miss those of real films by about 2 eV either way. Silica's is 9.9 eV against a measured 8.9 (Afanas'ev and Stesmans, 2000), and MgO's barriers on GaN are 2.3 eV for holes and 0.1 for electrons, against a measured 1.2 and 2.8 (Supardan and colleagues, 2019)."], "quench_ps": 13.8, "partly_crystallised": false, "density_g_cm3": 5.244, "optical_permittivity_zz": 3.277, "gap_ev": {"r2scan": 4.315, "hse06": 5.328, "dielectric_dependent_pbe0": 6.576, "dielectric_dependent_pbe0_with_vibrations": 6.402}, "cations": {"Al": {"anions_around": 4.238, "median_bond_angstrom": 1.774}, "Sm": {"anions_around": 6.286, "median_bond_angstrom": 2.363}}, "largest_force_left_ev_angstrom": 0.049, "structure_from_learned_potential": {"lattice_angstrom": [[11.257, 0.0, 0.0], [0.0, 11.257, 0.0], [0.0, 0.0, 11.257]], "sites_fractional": [["Al", 0.9649, 0.0074, 0.5761], ["O", 0.6649, 0.3556, 0.5308], ["O", 0.6217, 0.9622, 0.0018], ["Al", 0.35, 0.8849, 0.4937], ["Sm", 0.6833, 0.9115, 0.2336], ["O", 0.1511, 0.9621, 0.209], ["O", 0.0305, 0.714, 0.0688], ["Sm", 0.0168, 0.8954, 0.3292], ["O", 0.3195, 0.4044, 0.1976], ["O", 0.2974, 0.5992, 0.7013], ["O", 0.4954, 0.2288, 0.222], ["O", 0.0901, 0.5322, 0.2736], ["O", 0.7249, 0.3165, 0.0087], ["O", 0.0175, 0.0207, 0.7206], ["Sm", 0.6551, 0.9967, 0.5453], ["Al", 0.5236, 0.0796, 0.7666], ["Sm", 0.8002, 0.2671, 0.6534], ["O", 0.4618, 0.3834, 0.6791], ["Al", 0.7399, 0.4248, 0.4108], ["Sm", 0.8907, 0.8362, 0.033], ["O", 0.7338, 0.3071, 0.3108], ["Al", 0.5219, 0.2922, 0.5652], ["Al", 0.0303, 0.4242, 0.5301], ["Sm", 0.2074, 0.9869, 0.7795], ["O", 0.5379, 0.1822, 0.8854], ["O", 0.3257, 0.6325, 0.2342], ["O", 0.9468, 0.4338, 0.9234], ["Sm", 0.1161, 0.1136, 0.0759], ["O", 0.1426, 0.7996, 0.824], ["O", 0.1592, 0.4483, 0.8119], ["O", 0.7294, 0.1231, 0.163], ["O", 0.4108, 0.9772, 0.8067], ["Al", 0.441, 0.1332, 0.3503], ["Al", 0.7946, 0.4283, 0.9256], ["O", 0.8558, 0.4876, 0.1534], ["Sm", 0.6871, 0.5887, 0.153], ["O", 0.5463, 0.7652, 0.2916], ["O", 0.7554, 0.6774, 0.572], ["O", 0.6444, 0.9763, 0.7553], ["Sm", 0.4198, 0.0146, 0.0211], ["Al", 0.2778, 0.5473, 0.8596], ["O", 0.7309, 0.7653, 0.1166], ["Al", 0.3478, 0.5327, 0.1153], ["Al", 0.8399, 0.7686, 0.4838], ["Sm", 0.5572, 0.3845, 0.8702], ["Sm", 0.2221, 0.1787, 0.5033], ["O", 0.9288, 0.0323, 0.9812], ["Al", 0.9841, 0.5753, 0.3736], ["O", 0.5964, 0.088, 0.376], ["O", 0.4927, 0.8505, 0.5489], ["Sm", 0.8584, 0.2972, 0.1632], ["Sm", 0.2016, 0.7775, 0.0062], ["Al", 0.4008, 0.7689, 0.2423], ["Al", 0.4213, 0.5282, 0.6324], ["O", 0.0791, 0.575, 0.5073], ["O", 0.7334, 0.8657, 0.4245], ["O", 0.7981, 0.805, 0.8587], ["O", 0.2245, 0.5607, 0.0185], ["O", 0.5634, 0.7593, 0.8728], ["O", 0.8812, 0.9292, 0.2128], ["O", 0.5666, 0.1587, 0.6374], ["O", 0.8997, 0.4484, 0.4348], ["O", 0.2333, 0.97, 0.9761], ["O", 0.1051, 0.165, 0.8845], ["O", 0.4028, 0.8105, 0.0854], ["O", 0.309, 0.1951, 0.0357], ["O", 0.975, 0.3641, 0.6616], ["O", 0.3468, 0.032, 0.4416], ["Sm", 0.0426, 0.5129, 0.0888], ["O", 0.2754, 0.1623, 0.2824], ["O", 0.5408, 0.6239, 0.6728], ["Sm", 0.5813, 0.6758, 0.4663], ["Sm", 0.2563, 0.2787, 0.8442], ["O", 0.829, 0.0859, 0.5647], ["O", 0.4946, 0.5753, 0.0707], ["Sm", 0.7471, 0.6369, 0.7624], ["O", 0.8389, 0.181, 0.8177], ["O", 0.955, 0.6032, 0.7396], ["O", 0.2659, 0.1621, 0.6913], ["O", 0.3777, 0.4304, 0.9003], ["O", 0.6752, 0.5494, 0.35], ["O", 0.4179, 0.2545, 0.4565], ["O", 0.701, 0.5502, 0.9467], ["Al", 0.3471, 0.2559, 0.1746], ["Al", 0.0068, 0.4632, 0.7837], ["O", 0.0686, 0.046, 0.4641], ["O", 0.0408, 0.2831, 0.1283], ["Sm", 0.7241, 0.1248, 0.9669], ["O", 0.3014, 0.8379, 0.3496], ["Al", 0.4748, 0.707, 0.9885], ["O", 0.412, 0.5548, 0.4798], ["Al", 0.2828, 0.9928, 0.2867], ["Al", 0.6624, 0.8765, 0.8754], ["Sm", 0.4199, 0.7739, 0.7286], ["Al", 0.6407, 0.194, 0.2665], ["O", 0.9213, 0.7131, 0.3621], ["O", 0.1528, 0.3532, 0.4714], ["O", 0.9595, 0.8483, 0.5501], ["O", 0.2572, 0.8529, 0.6147], ["Al", 0.968, 0.1011, 0.8445], ["O", 0.4257, 0.0033, 0.2206], ["O", 0.736, 0.4122, 0.7756], ["Sm", 0.0975, 0.7156, 0.6594], ["Sm", 0.2598, 0.4952, 0.3693], ["O", 0.3507, 0.6885, 0.8959]]}, "structure_after_r2scan": {"lattice_angstrom": [[11.363, -0.093, -0.171], [-0.093, 11.473, 0.065], [-0.171, 0.065, 11.497]], "sites_fractional": [["Al", 0.9588, 0.0103, 0.5763], ["O", 0.6573, 0.3574, 0.5315], ["O", 0.6316, 0.9531, 0.0049], ["Al", 0.3528, 0.8846, 0.4856], ["Sm", 0.6787, 0.9121, 0.2281], ["O", 0.1578, 0.9606, 0.2102], ["O", 0.0321, 0.7091, 0.0689], ["Sm", 0.0196, 0.8979, 0.3328], ["O", 0.3165, 0.4044, 0.1945], ["O", 0.3033, 0.5955, 0.7033], ["O", 0.4962, 0.2387, 0.2281], ["O", 0.0725, 0.5272, 0.2799], ["O", 0.7301, 0.3095, 0.0071], ["O", 0.0136, 0.0214, 0.7189], ["Sm", 0.6536, 0.9969, 0.5461], ["Al", 0.5263, 0.0775, 0.7666], ["Sm", 0.8017, 0.2747, 0.6581], ["O", 0.4593, 0.3808, 0.6764], ["Al", 0.7367, 0.4204, 0.416], ["Sm", 0.8923, 0.8345, 0.0346], ["O", 0.7349, 0.3064, 0.3174], ["Al", 0.5178, 0.2912, 0.5679], ["Al", 0.0305, 0.4225, 0.5344], ["Sm", 0.209, 0.9904, 0.7769], ["O", 0.5407, 0.1715, 0.8879], ["O", 0.3181, 0.63, 0.2332], ["O", 0.9447, 0.4455, 0.9196], ["Sm", 0.1225, 0.1158, 0.075], ["O", 0.1489, 0.8007, 0.8176], ["O", 0.1568, 0.4569, 0.8151], ["O", 0.721, 0.1245, 0.1696], ["O", 0.4128, 0.9775, 0.8017], ["Al", 0.4387, 0.1417, 0.3513], ["Al", 0.7984, 0.4405, 0.9578], ["O", 0.8437, 0.4771, 0.1184], ["Sm", 0.6769, 0.5885, 0.158], ["O", 0.548, 0.7516, 0.2837], ["O", 0.7549, 0.6831, 0.5715], ["O", 0.6431, 0.9749, 0.7606], ["Sm", 0.4278, 0.0222, 0.0173], ["Al", 0.2812, 0.5496, 0.8593], ["O", 0.7351, 0.762, 0.1222], ["Al", 0.3449, 0.5341, 0.118], ["Al", 0.8367, 0.7725, 0.4835], ["Sm", 0.5652, 0.3813, 0.8704], ["Sm", 0.2181, 0.1737, 0.4996], ["O", 0.9377, 0.0322, 0.9782], ["Al", 0.9803, 0.5749, 0.3839], ["O", 0.591, 0.0984, 0.3824], ["O", 0.4925, 0.8477, 0.5427], ["Sm", 0.86, 0.2894, 0.1714], ["Sm", 0.2028, 0.7789, 0.0048], ["Al", 0.4019, 0.7602, 0.2382], ["Al", 0.422, 0.5254, 0.6362], ["O", 0.0819, 0.569, 0.5091], ["O", 0.7329, 0.8676, 0.4214], ["O", 0.7927, 0.8009, 0.8624], ["O", 0.2289, 0.5594, 0.0156], ["O", 0.5578, 0.7608, 0.8785], ["O", 0.8827, 0.9348, 0.2112], ["O", 0.5644, 0.1607, 0.6419], ["O", 0.8954, 0.4483, 0.444], ["O", 0.2384, 0.9739, 0.9746], ["O", 0.109, 0.1622, 0.8794], ["O", 0.4043, 0.809, 0.087], ["O", 0.3155, 0.2029, 0.0331], ["O", 0.9809, 0.3695, 0.6666], ["O", 0.3471, 0.03, 0.4319], ["Sm", 0.0496, 0.5068, 0.0877], ["O", 0.282, 0.1617, 0.2727], ["O", 0.5425, 0.6205, 0.6745], ["Sm", 0.5794, 0.6706, 0.4664], ["Sm", 0.2581, 0.2855, 0.8365], ["O", 0.828, 0.0893, 0.5658], ["O", 0.4861, 0.5826, 0.0762], ["Sm", 0.7456, 0.6288, 0.7618], ["O", 0.8439, 0.1761, 0.8159], ["O", 0.9544, 0.6051, 0.7349], ["O", 0.2661, 0.1653, 0.686], ["O", 0.3829, 0.4374, 0.8945], ["O", 0.6794, 0.5442, 0.3533], ["O", 0.414, 0.2548, 0.4576], ["O", 0.6834, 0.542, 0.9504], ["Al", 0.3511, 0.2601, 0.1713], ["Al", 0.005, 0.4698, 0.785], ["O", 0.0585, 0.0479, 0.4654], ["O", 0.0442, 0.2861, 0.1271], ["Sm", 0.7327, 0.1201, 0.9659], ["O", 0.3158, 0.8374, 0.3406], ["Al", 0.4699, 0.7092, 0.9894], ["O", 0.4077, 0.5511, 0.4854], ["Al", 0.2954, 0.9894, 0.2785], ["Al", 0.6608, 0.8725, 0.8773], ["Sm", 0.418, 0.7729, 0.7249], ["Al", 0.6388, 0.1956, 0.2717], ["O", 0.9218, 0.7118, 0.3733], ["O", 0.1431, 0.3481, 0.472], ["O", 0.9537, 0.8544, 0.5509], ["O", 0.2572, 0.8547, 0.6001], ["Al", 0.9711, 0.0987, 0.8414], ["O", 0.4348, 0.0093, 0.2161], ["O", 0.7423, 0.4169, 0.7826], ["Sm", 0.092, 0.7208, 0.6523], ["Sm", 0.255, 0.4873, 0.3708], ["O", 0.3473, 0.6907, 0.8958]]}, "run_times": ["r²SCAN and HSE06 on the channel's crystal in our DFT code (8 atoms): 8 s on 16 vCPUs (Intel Xeon).", "melt, quench and vibrations of the glass with PET-MAD, 6 runs (105 atoms): 2,243 to 2,611 s each on 4 vCPUs (AMD EPYC).", "r²SCAN relaxation of the glass in our DFT code, 6 runs (105 atoms): 200 to 678 s each on 16 vCPUs (AMD EPYC, Intel Xeon).", "levels of the glass in our DFT code, once with HSE06 and twice with dielectric-dependent PBE0, 6 runs (105 atoms): 163 to 250 s each on 16 vCPUs (AMD EPYC).", "melt and quench of the insulator on the channel with PET-MAD, 10 runs (280 atoms): 1,163 to 2,334 s each on 16 vCPUs (AMD EPYC).", "r²SCAN relaxation of the stack in our DFT code, 10 runs (376 atoms): 213 to 348 s each on 16 vCPUs (AMD EPYC)."]}